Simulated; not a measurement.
{"formula": "Gd2YMg3AgAu2", "space_group": "Amm2", "property": "Mössbauer parameters", "of": {"nucleus": "155Gd"}, "method": {"name": "r²SCAN", "program": "dft", "known_error": "In our tests its isomer shifts missed 17 measured ones by 0.02 mm/s on average, of a range of 0.7."}, "notes": ["The parameters are for atoms at rest. Velocities are for the γ ray of 86.5 keV. The coupling is eQVzz, for the ground level's tabulated quadrupole moment Q of +1270 mb (Stone, IAEA, INDC(NDS)-0833, 2021).", "The isomer shift is against a source in SmPd₃, from the density at the nucleus by a straight line that is fitted to the measured shifts of 17 sites. Thirteen of those sites are in closely related silicides, and none is in an oxide. In our tests on three metals, Vzz was 0.4 to 1.6 times the measured one.", "Spin–orbit coupling is left out, which can move the gradients at and beside Gd and Au. In our tests it moved some heavy elements' by next to nothing, and Bi's in Bi₂Se₃ by over half.", "The gradients are those of the magnetic state, whose order, uneven filling of the orbitals or slight distortion can give a site a gradient or an asymmetry that the structure's symmetry forbids.", "The remaining notes are on the crystal's structure and ground state.", "r²SCAN can choose the wrong magnetic order in a metal."], "structure": {"cell": {"a": 4.074, "b": 13.284, "c": 7.709}, "sites": [["Gd", "4d", 0, 0.2082, 0], ["Y", "2a", 0, 0, 0.3765], ["Mg", "2b", 0.5, 0, 0.04], ["Mg", "4e", 0.5, 0.1228, 0.6678], ["Ag", "2a", 0, 0, 0.7923], ["Au", "4e", 0.5, 0.1659, 0.293]], "relaxed_in": "r²SCAN", "starting_structure": "a calculated one from the Open Quantum Materials Database"}, "values": {"sites": {"Gd": {"isomer_shift_mm_per_s": 0.29, "quadrupole_coupling_mm_per_s": 2.98, "Vzz_1e21_V_per_m2": 6.78, "asymmetry": 0.34, "Vzz_axis": "towards a neighbouring Ag"}}}, "ground_state": {"method": "r²SCAN", "program": "dft", "energy_above_hull_meV_per_atom": 0, "magnetic_order": "antiferromagnetic"}, "notes_on_the_results": {"notes": ["No hyperfine field is given, since in our tests at Eu and Gd its contact part was 3 to 8 times the whole measured field."]}, "run_times": {"this_property": ["r²SCAN single point with electric field gradients, 2 runs (18 atoms, spin-polarised): 2.2 min (240 k-points) and 4.4 min (480 k-points) on 16 vCPUs (Intel Xeon)."]}}